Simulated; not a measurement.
{"formula": "PtRuO4", "space_group": "Cmmm", "property": "band gap", "method": {"name": "HSE06, without phonons or spin–orbit coupling", "program": "dft", "known_error": "In our one test on a magnet of a 4d or 5d metal HSE06's gap was about 2 eV wider than the measured one, and in 44 magnetic insulators of 3d metals it missed by 0.7 eV on average."}, "notes": ["Whether the gap is direct is judged in the zone of the magnetic cell, which is twice as large as the crystal's primitive cell and folds its bands.", "HSE06 with spin–orbit coupling isn't set up here for magnets.", "Spin–orbit coupling, which is left out, may change this gap.", "The remaining notes are on the crystal's structure and ground state.", "The ground state's two gaps alone don't show whether spin–orbit coupling has inverted the bands.", "Without a U, r²SCAN can turn an insulating oxide or halide with moments into a metal.", "The magnetic orders were compared without spin–orbit coupling, which is strong on Ru, and can change which is lowest.", "r²SCAN can give a metal moments that are too large, or that the real one lacks, and can choose the wrong order."], "caution": "Some of these results are doubtful; see the notes after them.", "structure": {"cell": {"a": 6.388, "b": 6.422, "c": 3.136}, "sites": [["Pt", "2a", 0, 0, 0], ["Ru", "2c", 0.5, 0, 0.5], ["O", "4g", 0.3114, 0, 0], ["O", "4j", 0, 0.1944, 0.5]], "relaxed_in": "r²SCAN", "starting_structure": "a calculated one from the Open Quantum Materials Database"}, "values": {"band_gap_eV": 1.43, "gap_type": "indirect", "least_direct_gap_eV": 1.76, "band_gap_with_spin_orbit_eV": null}, "ground_state": {"method": "r²SCAN", "program": "dft", "energy_above_hull_meV_per_atom": 7, "band_gap_eV": 0.0, "band_gap_with_spin_orbit_eV": 0.07, "magnetic_order": "antiferromagnetic"}, "notes_on_the_results": {"notes": ["HSE06 can hold up moments and open a false gap in a compound of a 4d or 5d metal that is really a metal, as many ruthenates and molybdates are.", "The structure was relaxed as a metal's, since r²SCAN leaves it no gap.", "The remaining notes are on the crystal's structure and ground state.", "The crystal's relaxation began in space group P2/m with 6 atoms in the primitive cell, and ended within 0.03 Å of the higher symmetry of space group Cmmm.", "The crystal lies 7 meV per atom above another structure of this formula, one from Alexandria in space group I4_1md."]}, "run_times": {"this_property": ["HSE06 single point with band energies (12 atoms, 108 k-points, bands at 12 k-points, spin-polarised): 37 s on 16 vCPUs (AMD EPYC)."]}}